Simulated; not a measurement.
{"formula": "Ba3Fe3TaSi2O14", "space_group": "P321", "property": "Bader charges", "method": {"name": "r²SCAN+U (U = 2.5 eV on Fe), with Bader's analysis of the density", "program": "our DFT code", "known_error": "In our tests on over 100 crystals, our DFT code's and VASP's mean charges of an element differed by 0.01 e in the median, and by about 0.3 e at most, in perchlorates, where our DFT code's match a calculation with all the electrons."}, "notes": ["Sites are numbered by element in the order of the structure's list, and are given only where an element's atoms differ by 0.05 e or more.", "A Bader charge is not an oxidation state: in a salt it's usually smaller, and in an alloy it also counts how the atoms share the space.", "Our own script averages the atoms' charges, and gives any maximum of the density on a bond between two like atoms of a non-metal or metalloid to those atoms.", "The values leave out spin–orbit coupling.", "The remaining notes are on the crystal's structure and ground state.", "In our tests on oxides, the gap in r²SCAN with a U missed measured ones by 0.5 eV on average, and was about as often too wide as too narrow.", "r²SCAN+U can choose the wrong magnetic order, or give one to a crystal that really has none."], "caution": "The crystal's structure or ground state is in some doubt; see the notes after the results.", "structure": {"cell": {"a": 8.58, "c": 5.248}, "sites": [["Ba", "3e", 0.4321, 0, 0], ["Fe", "3f", 0.7477, 0, 0.5], ["Ta", "1a", 0, 0, 0], ["Si", "2d", "1/3", "2/3", 0.5232], ["O", "2d", "1/3", "2/3", 0.2188], ["O", "6g", 0.101, 0.2158, 0.2233], ["O", "6g", 0.177, 0.7017, 0.6474]], "relaxed_in": "r²SCAN+U (U = 2.5 eV on Fe)", "starting_structure": "a calculated one from the Materials Project"}, "values": {"mean_charges_e": {"Ba": 1.66, "Fe": 1.88, "Ta": 3.04, "Si": 3.3, "O": -1.45}, "charges_of_unlike_sites_e": {"O1": -1.63, "O2": -1.29, "O3": -1.54}, "mean_basin_volumes_Å3": {"Ba": 24.3, "Fe": 9.2, "Ta": 8.9, "Si": 2.9, "O": 15.7}}, "ground_state": {"method": "r²SCAN+U", "program": "our DFT code", "energy_above_hull_meV_per_atom": 0, "magnetic_order": "ferrimagnetic", "kind_of_order_is_decided_in_this_method": false}, "notes_on_the_results": {"notes": ["The remaining notes are on the crystal's structure and ground state.", "The magnetic order is undecided, since most of the net moment is that of Fe spins, alone or in chains or layers, on which the other spins' couplings largely cancel, and no order was obtained that differs only in that these alternate.", "A non-collinear magnetic order, of which none was calculated, is likely to be lower."]}, "run_times": {"this_property": ["Our DFT code, r²SCAN+U single point with Bader charges (23 atoms, 144 k-points, spin-polarised): 2.1 min on 16 vCPUs (AMD EPYC)."]}}